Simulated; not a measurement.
{"series": "A film of tetragonal (P4mm) PbTiO₃ (001), 17 cation planes thick, ending in TiO₂, at the polar bulk's lattice, between two like electrodes, with Sn in place of all the outermost cations at the top face", "what_changes": "both electrodes", "about": "These values are gathered from the members' own records, and the series may have further members that aren't given here. A pair of members is compared in the methods that have both. The methods disagree on it if two put it in opposite orders, each by more than any stated margin, and it's otherwise too close to tell if one is within that margin. Signs are counted likewise. A percentage is null where the mean size is within the margin. Agreement between methods doesn't show that they're right.", "quantities": [{"quantity": "the electron barrier at the top electrode, with the polarisation pointing towards it, with HSE06's band edges, in eV", "methods_and_checks": ["Each is a shorted, periodic stack at 0 K, relaxed in r²SCAN+rVV10 in VASP from one domain, with interfaces that the learned potential PET-MAD proposed. The other methods are single points on that structure. The electrodes are strained onto the film, by amounts and in cells that can differ between members. An alloy is one ordered arrangement. A stack with an electrode of pure Fe, Co or Ni has collinear spin, and any other has no spin, even if it's magnetic. A barrier is the distance from the Fermi level to the film's band edge, extrapolated to its outermost cations along the straight line of the electrostatic potential at its middle's atoms, whose slope is the field. In a polar (001) fluorite that line is fitted with a tail from each face, which falls to 31% a plane, so its field is the one that the middle would have without the faces' distortions. The values with HSE06's edges are r²SCAN+rVV10's, moved by HSE06's shift of the edge in the film's bulk, so for one bulk their changes are r²SCAN+rVV10's own. These ideal interfaces miss our marks against measured ones, which are rough, oxidised and full of defects. Our 52 barriers with HSE06's edges are a mean of 0.6 eV (28%) off, counting three that we couldn't calculate as wholly wrong, and their changes between electrodes 0.47 eV (94%), with 71% of signs right. In GaN the Fermi level always came out too near the valence band, by up to 1.2 eV. In our own tests, HSE06 in the whole stack differed from its edges alone by a mean of 0.15 eV, and by up to 0.7 (25%). An electrode twice as thick moved two stacks' barriers by up to 0.07 eV (3%), and Quantum ESPRESSO matched VASP's PBEsol barriers to a mean of 0.01 eV (under 1%). Faces of nearly the same energy can have very different barriers, and the search can miss a lower one. Between HfO₂, Hf₀.₅Zr₀.₅O₂ and ZrO₂ on one electrode, beyond the usual shift between those films, 30% of the barriers differed by over 0.25 eV (14% of their mean), and the worst by 2.5 eV, which can reverse the change on switching. So such a difference may come from the face that was found, and not from the film or electrode."], "members": [{"member": "Pt(001)", "note": "Its cell has 15 Å², with an electrode strained by up to 1%. It has doubts on the k-mesh and a band edge that may pin a lower method. "}, {"member": "SrO-ended SrRuO₃(001)", "note": "Its cell has 15 Å², with an electrode strained by up to 1%. It has doubts on the k-mesh, spin and carriers that may spill into the film in r²SCAN+rVV10. ", "HSE06's edges on r²SCAN+rVV10's line-up": 0.57}]}, {"quantity": "the electron barrier at the top electrode, with the polarisation pointing towards it, in eV", "methods_and_checks": ["Each is a shorted, periodic stack at 0 K, relaxed in r²SCAN+rVV10 in VASP from one domain, with interfaces that the learned potential PET-MAD proposed. The other methods are single points on that structure. The electrodes are strained onto the film, by amounts and in cells that can differ between members. An alloy is one ordered arrangement. A stack with an electrode of pure Fe, Co or Ni has collinear spin, and any other has no spin, even if it's magnetic. A barrier is the distance from the Fermi level to the film's band edge, extrapolated to its outermost cations along the straight line of the electrostatic potential at its middle's atoms, whose slope is the field. In a polar (001) fluorite that line is fitted with a tail from each face, which falls to 31% a plane, so its field is the one that the middle would have without the faces' distortions. These ideal interfaces miss our marks against measured ones, which are rough, oxidised and full of defects. Our 52 barriers with HSE06's edges are a mean of 0.6 eV (28%) off, counting three that we couldn't calculate as wholly wrong, and their changes between electrodes 0.47 eV (94%), with 71% of signs right. In GaN the Fermi level always came out too near the valence band, by up to 1.2 eV. In our own tests, HSE06 in the whole stack differed from its edges alone by a mean of 0.15 eV, and by up to 0.7 (25%). An electrode twice as thick moved two stacks' barriers by up to 0.07 eV (3%), and Quantum ESPRESSO matched VASP's PBEsol barriers to a mean of 0.01 eV (under 1%). Faces of nearly the same energy can have very different barriers, and the search can miss a lower one. Between HfO₂, Hf₀.₅Zr₀.₅O₂ and ZrO₂ on one electrode, beyond the usual shift between those films, 30% of the barriers differed by over 0.25 eV (14% of their mean), and the worst by 2.5 eV, which can reverse the change on switching. So such a difference may come from the face that was found, and not from the film or electrode."], "members": [{"member": "Pt(001)", "note": "Its cell has 15 Å², with an electrode strained by up to 1%. It has doubts on the k-mesh and a band edge that may pin a lower method. ", "r²SCAN+rVV10": 2.5, "PBEsol": 2.13, "LDA": 2.08, "RPBE": 2.21}, {"member": "SrO-ended SrRuO₃(001)", "note": "Its cell has 15 Å², with an electrode strained by up to 1%. It has doubts on the k-mesh, spin and carriers that may spill into the film in r²SCAN+rVV10. ", "r²SCAN+rVV10": 0.05, "PBEsol": -0.18, "RPBE": -0.14}]}, {"quantity": "the electron barrier at the top electrode, with the polarisation pointing away from it, with HSE06's band edges, in eV", "methods_and_checks": ["Each is a shorted, periodic stack at 0 K, relaxed in r²SCAN+rVV10 in VASP from one domain, with interfaces that the learned potential PET-MAD proposed. The other methods are single points on that structure. The electrodes are strained onto the film, by amounts and in cells that can differ between members. An alloy is one ordered arrangement. A stack with an electrode of pure Fe, Co or Ni has collinear spin, and any other has no spin, even if it's magnetic. A barrier is the distance from the Fermi level to the film's band edge, extrapolated to its outermost cations along the straight line of the electrostatic potential at its middle's atoms, whose slope is the field. In a polar (001) fluorite that line is fitted with a tail from each face, which falls to 31% a plane, so its field is the one that the middle would have without the faces' distortions. The values with HSE06's edges are r²SCAN+rVV10's, moved by HSE06's shift of the edge in the film's bulk, so for one bulk their changes are r²SCAN+rVV10's own. These ideal interfaces miss our marks against measured ones, which are rough, oxidised and full of defects. Our 52 barriers with HSE06's edges are a mean of 0.6 eV (28%) off, counting three that we couldn't calculate as wholly wrong, and their changes between electrodes 0.47 eV (94%), with 71% of signs right. In GaN the Fermi level always came out too near the valence band, by up to 1.2 eV. In our own tests, HSE06 in the whole stack differed from its edges alone by a mean of 0.15 eV, and by up to 0.7 (25%). An electrode twice as thick moved two stacks' barriers by up to 0.07 eV (3%), and Quantum ESPRESSO matched VASP's PBEsol barriers to a mean of 0.01 eV (under 1%). Faces of nearly the same energy can have very different barriers, and the search can miss a lower one. Between HfO₂, Hf₀.₅Zr₀.₅O₂ and ZrO₂ on one electrode, beyond the usual shift between those films, 30% of the barriers differed by over 0.25 eV (14% of their mean), and the worst by 2.5 eV, which can reverse the change on switching. So such a difference may come from the face that was found, and not from the film or electrode."], "members": [{"member": "Pt(001)", "note": "Its cell has 15 Å², with an electrode strained by up to 1%. It has doubts on the k-mesh and a band edge that may pin a lower method. ", "HSE06's edges on r²SCAN+rVV10's line-up": 1.24}, {"member": "SrO-ended SrRuO₃(001)", "note": "Its cell has 15 Å², with an electrode strained by up to 1%. It has doubts on the k-mesh, spin and carriers that may spill into the film in r²SCAN+rVV10. "}]}, {"quantity": "the electron barrier at the top electrode, with the polarisation pointing away from it, in eV", "methods_and_checks": ["Each is a shorted, periodic stack at 0 K, relaxed in r²SCAN+rVV10 in VASP from one domain, with interfaces that the learned potential PET-MAD proposed. The other methods are single points on that structure. The electrodes are strained onto the film, by amounts and in cells that can differ between members. An alloy is one ordered arrangement. A stack with an electrode of pure Fe, Co or Ni has collinear spin, and any other has no spin, even if it's magnetic. A barrier is the distance from the Fermi level to the film's band edge, extrapolated to its outermost cations along the straight line of the electrostatic potential at its middle's atoms, whose slope is the field. In a polar (001) fluorite that line is fitted with a tail from each face, which falls to 31% a plane, so its field is the one that the middle would have without the faces' distortions. These ideal interfaces miss our marks against measured ones, which are rough, oxidised and full of defects. Our 52 barriers with HSE06's edges are a mean of 0.6 eV (28%) off, counting three that we couldn't calculate as wholly wrong, and their changes between electrodes 0.47 eV (94%), with 71% of signs right. In GaN the Fermi level always came out too near the valence band, by up to 1.2 eV. In our own tests, HSE06 in the whole stack differed from its edges alone by a mean of 0.15 eV, and by up to 0.7 (25%). An electrode twice as thick moved two stacks' barriers by up to 0.07 eV (3%), and Quantum ESPRESSO matched VASP's PBEsol barriers to a mean of 0.01 eV (under 1%). Faces of nearly the same energy can have very different barriers, and the search can miss a lower one. Between HfO₂, Hf₀.₅Zr₀.₅O₂ and ZrO₂ on one electrode, beyond the usual shift between those films, 30% of the barriers differed by over 0.25 eV (14% of their mean), and the worst by 2.5 eV, which can reverse the change on switching. So such a difference may come from the face that was found, and not from the film or electrode."], "members": [{"member": "Pt(001)", "note": "Its cell has 15 Å², with an electrode strained by up to 1%. It has doubts on the k-mesh and a band edge that may pin a lower method. ", "r²SCAN+rVV10": 0.72, "PBEsol": 0.65, "LDA": 0.62}, {"member": "SrO-ended SrRuO₃(001)", "note": "Its cell has 15 Å², with an electrode strained by up to 1%. It has doubts on the k-mesh, spin and carriers that may spill into the film in r²SCAN+rVV10. ", "r²SCAN+rVV10": 1.27, "PBEsol": 0.98, "LDA": 0.92, "RPBE": 1.05}]}, {"quantity": "the upward polarisation in the film's middle, as a share of the bulk's at the same strain, after relaxing from the upward state", "methods_and_checks": ["Each is a shorted, periodic stack at 0 K, relaxed in r²SCAN+rVV10 in VASP from one domain, with interfaces that the learned potential PET-MAD proposed. The other methods are single points on that structure. The electrodes are strained onto the film, by amounts and in cells that can differ between members. An alloy is one ordered arrangement. A stack with an electrode of pure Fe, Co or Ni has collinear spin, and any other has no spin, even if it's magnetic. The barriers' changes on switching also miss our mark. Eight are a mean of 0.7 eV (130%) from measured ones, which is worse than guessing no change. SrRuO₃'s screening length on BaTiO₃ is 2.1 and 3.4 times two measured ones. An electrode twice as thick moved two stacks' changes by 0.05 eV (14 and 10%). Faces of nearly the same energy can have very different barriers, and the search can miss a lower one. Between HfO₂, Hf₀.₅Zr₀.₅O₂ and ZrO₂ on one electrode, beyond the usual shift between those films, 30% of the barriers differed by over 0.25 eV (14% of their mean), and the worst by 2.5 eV, which can reverse the change on switching. So such a difference may come from the face that was found, and not from the film or electrode."], "members": [{"member": "Pt(001)", "note": "Its cell has 15 Å², with an electrode strained by up to 1%. It has doubts on the k-mesh and a band edge that may pin a lower method. "}, {"member": "SrO-ended SrRuO₃(001)", "note": "Its cell has 15 Å², with an electrode strained by up to 1%. It has doubts on the k-mesh, spin and carriers that may spill into the film in r²SCAN+rVV10. ", "r²SCAN+rVV10": 0.4}]}, {"quantity": "the downward polarisation in the film's middle, as a share of the bulk's at the same strain, after relaxing from the downward state", "methods_and_checks": ["Each is a shorted, periodic stack at 0 K, relaxed in r²SCAN+rVV10 in VASP from one domain, with interfaces that the learned potential PET-MAD proposed. The other methods are single points on that structure. The electrodes are strained onto the film, by amounts and in cells that can differ between members. An alloy is one ordered arrangement. A stack with an electrode of pure Fe, Co or Ni has collinear spin, and any other has no spin, even if it's magnetic. The barriers' changes on switching also miss our mark. Eight are a mean of 0.7 eV (130%) from measured ones, which is worse than guessing no change. SrRuO₃'s screening length on BaTiO₃ is 2.1 and 3.4 times two measured ones. An electrode twice as thick moved two stacks' changes by 0.05 eV (14 and 10%). Faces of nearly the same energy can have very different barriers, and the search can miss a lower one. Between HfO₂, Hf₀.₅Zr₀.₅O₂ and ZrO₂ on one electrode, beyond the usual shift between those films, 30% of the barriers differed by over 0.25 eV (14% of their mean), and the worst by 2.5 eV, which can reverse the change on switching. So such a difference may come from the face that was found, and not from the film or electrode."], "members": [{"member": "Pt(001)", "note": "Its cell has 15 Å², with an electrode strained by up to 1%. It has doubts on the k-mesh and a band edge that may pin a lower method. ", "r²SCAN+rVV10": 0.99}, {"member": "SrO-ended SrRuO₃(001)", "note": "Its cell has 15 Å², with an electrode strained by up to 1%. It has doubts on the k-mesh, spin and carriers that may spill into the film in r²SCAN+rVV10. ", "r²SCAN+rVV10": 0.62}]}, {"quantity": "the top electrode's electron barrier with the polarisation pointing away from it, less that with it pointing towards it, in eV", "methods_and_checks": ["Each is a shorted, periodic stack at 0 K, relaxed in r²SCAN+rVV10 in VASP from one domain, with interfaces that the learned potential PET-MAD proposed. The other methods are single points on that structure. The electrodes are strained onto the film, by amounts and in cells that can differ between members. An alloy is one ordered arrangement. A stack with an electrode of pure Fe, Co or Ni has collinear spin, and any other has no spin, even if it's magnetic. A barrier is the distance from the Fermi level to the film's band edge, extrapolated to its outermost cations along the straight line of the electrostatic potential at its middle's atoms, whose slope is the field. In a polar (001) fluorite that line is fitted with a tail from each face, which falls to 31% a plane, so its field is the one that the middle would have without the faces' distortions. A cubic electrode on a perovskite starts from one registry in both polarities, and otherwise each polarity has its own lowest interfaces. A change in their bonding can outweigh the imperfect screening, and reverse the sign. The barriers' changes on switching also miss our mark. Eight are a mean of 0.7 eV (130%) from measured ones, which is worse than guessing no change. SrRuO₃'s screening length on BaTiO₃ is 2.1 and 3.4 times two measured ones. An electrode twice as thick moved two stacks' changes by 0.05 eV (14 and 10%). Faces of nearly the same energy can have very different barriers, and the search can miss a lower one. Between HfO₂, Hf₀.₅Zr₀.₅O₂ and ZrO₂ on one electrode, beyond the usual shift between those films, 30% of the barriers differed by over 0.25 eV (14% of their mean), and the worst by 2.5 eV, which can reverse the change on switching. So such a difference may come from the face that was found, and not from the film or electrode."], "members": [{"member": "Pt(001)", "note": "Its cell has 15 Å², with an electrode strained by up to 1%. It has doubts on the k-mesh and a band edge that may pin a lower method. "}, {"member": "SrO-ended SrRuO₃(001)", "note": "Its cell has 15 Å², with an electrode strained by up to 1%. It has doubts on the k-mesh, spin and carriers that may spill into the film in r²SCAN+rVV10. "}]}, {"quantity": "the top electrode's effective screening length, in Å", "methods_and_checks": ["Each is a shorted, periodic stack at 0 K, relaxed in r²SCAN+rVV10 in VASP from one domain, with interfaces that the learned potential PET-MAD proposed. The other methods are single points on that structure. The electrodes are strained onto the film, by amounts and in cells that can differ between members. An alloy is one ordered arrangement. A stack with an electrode of pure Fe, Co or Ni has collinear spin, and any other has no spin, even if it's magnetic. A barrier is the distance from the Fermi level to the film's band edge, extrapolated to its outermost cations along the straight line of the electrostatic potential at its middle's atoms, whose slope is the field. In a polar (001) fluorite that line is fitted with a tail from each face, which falls to 31% a plane, so its field is the one that the middle would have without the faces' distortions. The effective screening length is ε₀ times the barrier's change on switching, over the displacement field's. A cubic electrode on a perovskite starts from one registry in both polarities, and otherwise each polarity has its own lowest interfaces. A change in their bonding can outweigh the imperfect screening, and reverse the sign. The barriers' changes on switching also miss our mark. Eight are a mean of 0.7 eV (130%) from measured ones, which is worse than guessing no change. SrRuO₃'s screening length on BaTiO₃ is 2.1 and 3.4 times two measured ones. An electrode twice as thick moved two stacks' changes by 0.05 eV (14 and 10%). Faces of nearly the same energy can have very different barriers, and the search can miss a lower one. Between HfO₂, Hf₀.₅Zr₀.₅O₂ and ZrO₂ on one electrode, beyond the usual shift between those films, 30% of the barriers differed by over 0.25 eV (14% of their mean), and the worst by 2.5 eV, which can reverse the change on switching. So such a difference may come from the face that was found, and not from the film or electrode."], "members": [{"member": "Pt(001)", "note": "Its cell has 15 Å², with an electrode strained by up to 1%. It has doubts on the k-mesh and a band edge that may pin a lower method. "}, {"member": "SrO-ended SrRuO₃(001)", "note": "Its cell has 15 Å², with an electrode strained by up to 1%. It has doubts on the k-mesh, spin and carriers that may spill into the film in r²SCAN+rVV10. "}]}, {"quantity": "the built-in voltage, as the top's electron barrier less the bottom's at no displacement field, in V", "methods_and_checks": ["Each is a shorted, periodic stack at 0 K, relaxed in r²SCAN+rVV10 in VASP from one domain, with interfaces that the learned potential PET-MAD proposed. The other methods are single points on that structure. The electrodes are strained onto the film, by amounts and in cells that can differ between members. An alloy is one ordered arrangement. A stack with an electrode of pure Fe, Co or Ni has collinear spin, and any other has no spin, even if it's magnetic. A barrier is the distance from the Fermi level to the film's band edge, extrapolated to its outermost cations along the straight line of the electrostatic potential at its middle's atoms, whose slope is the field. In a polar (001) fluorite that line is fitted with a tail from each face, which falls to 31% a plane, so its field is the one that the middle would have without the faces' distortions. The four built-in voltages that we checked against measurements were a mean of 1.3 V (about 190%) off, and two had the wrong sign. Faces of nearly the same energy can have very different barriers, and the search can miss a lower one. Between HfO₂, Hf₀.₅Zr₀.₅O₂ and ZrO₂ on one electrode, beyond the usual shift between those films, 30% of the barriers differed by over 0.25 eV (14% of their mean), and the worst by 2.5 eV, which can reverse the change on switching. So such a difference may come from the face that was found, and not from the film or electrode."], "members": [{"member": "Pt(001)", "note": "Its cell has 15 Å², with an electrode strained by up to 1%. It has doubts on the k-mesh and a band edge that may pin a lower method. "}, {"member": "SrO-ended SrRuO₃(001)", "note": "Its cell has 15 Å², with an electrode strained by up to 1%. It has doubts on the k-mesh, spin and carriers that may spill into the film in r²SCAN+rVV10. "}]}, {"quantity": "the energy polarised upwards less downwards, in J/m²", "methods_and_checks": ["Each is a shorted, periodic stack at 0 K, relaxed in r²SCAN+rVV10 in VASP from one domain, with interfaces that the learned potential PET-MAD proposed. The other methods are single points on that structure. The electrodes are strained onto the film, by amounts and in cells that can differ between members. An alloy is one ordered arrangement. A stack with an electrode of pure Fe, Co or Ni has collinear spin, and any other has no spin, even if it's magnetic. These energies have no measured values to be checked against. Faces of nearly the same energy can have very different barriers, and the search can miss a lower one. Between HfO₂, Hf₀.₅Zr₀.₅O₂ and ZrO₂ on one electrode, beyond the usual shift between those films, 30% of the barriers differed by over 0.25 eV (14% of their mean), and the worst by 2.5 eV, which can reverse the change on switching. So such a difference may come from the face that was found, and not from the film or electrode."], "members": [{"member": "Pt(001)", "note": "Its cell has 15 Å², with an electrode strained by up to 1%. It has doubts on the k-mesh and a band edge that may pin a lower method. ", "r²SCAN+rVV10": -1.9, "PBEsol": -1.95, "LDA": -1.69, "RPBE": -2.62}, {"member": "SrO-ended SrRuO₃(001)", "note": "Its cell has 15 Å², with an electrode strained by up to 1%. It has doubts on the k-mesh, spin and carriers that may spill into the film in r²SCAN+rVV10. ", "r²SCAN+rVV10": 0.32, "PBEsol": 0.37, "RPBE": 0.73}]}]}